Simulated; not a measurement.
{"formula": "PuIr6Si4", "space_group": "P-6m2", "property": "electric field gradients and quadrupole couplings", "method": {"name": "r²SCAN", "program": "dft", "known_error": "These runs use the DFT code's usual PAW data, as the ground state did."}, "notes": ["The gradients are for atoms at rest. Vzz is the tensor's principal value of largest size. A coupling is the size of eQVzz/h, for the isotope's tabulated quadrupole moment Q (Stone, IAEA, INDC(NDS)-0833, 2021). A site's number counts its element's sites in the structure's order.", "Spin–orbit coupling is left out, which can move the gradients at and beside Pu and Ir. In our tests it moved some heavy elements' by next to nothing, and Bi's in Bi₂Se₃ by over half.", "The remaining notes are on the crystal's structure and ground state.", "A partly filled 5f shell has several states in r²SCAN, and a calculation can end in one that is up to 0.1 eV per atom above the lowest, with another gap and another ranking of the magnetic orders. In our tests, r²SCAN's volumes for metals with moments on plutonium ran from 6% too small to 10% too large.", "The ground state's moments on plutonium are the spins alone, without the orbital moments that spin–orbit coupling brings. The real moments on plutonium, and their order, may be quite different, and in many such metals they vanish.", "DFT can miss strong correlation in the 5f bands of plutonium, so the real states at the Fermi level may be quite different.", "r²SCAN can give a metal moments that are too large, or that the real one lacks, and can choose the wrong order."], "caution": "Some of these results are doubtful; see the notes after them.", "structure": {"cell": {"a": 6.99, "c": 3.837}, "sites": [["Pu", "1a", 0, 0, 0], ["Ir", "3j", 0.5328, 0.4672, 0], ["Ir", "3k", 0.1987, 0.8013, 0.5], ["Si", "1c", "1/3", "2/3", 0], ["Si", "3k", 0.8023, 0.1977, 0.5]], "relaxed_in": "r²SCAN", "starting_structure": "a calculated one from the Alexandria database"}, "values": {"sites": {"Pu": {"Vzz_1e21_V_per_m2": null}, "Ir1": {"Vzz_1e21_V_per_m2": 14.3, "asymmetry": 0.01, "Vzz_axis": "at right angles to c", "isotope": "191Ir", "quadrupole_coupling_size_MHz": 281, "highest_NQR_line_MHz": 141}, "Ir2": {"Vzz_1e21_V_per_m2": 10.5, "asymmetry": 0.21, "Vzz_axis": "along c", "isotope": "191Ir", "quadrupole_coupling_size_MHz": 206, "highest_NQR_line_MHz": 104}, "Si1": {"Vzz_1e21_V_per_m2": 0.71, "asymmetry": 0.08}, "Si2": {"Vzz_1e21_V_per_m2": 2.74, "asymmetry": 0.69}}}, "ground_state": {"method": "r²SCAN", "program": "dft", "energy_above_hull_meV_per_atom": 0, "magnetic_order": "antiferromagnetic"}, "notes_on_the_results": {"notes": ["In 10²¹ V/m², Vzz comes out as −37.2 (asymmetry 0.69) at Pu. That isn't given as a value, since the f shell may be partly filled, and this calculation can't be relied on for which of its orbitals are filled.", "By Löwdin's projections in the DFT code, Ir1's d orbitals hold 8.05 electrons, and dxy + dx²−y² − (dxz + dyz)/2 − dz² is +0.06, with z along the axis of Vzz; Ir2's d orbitals hold 8.07 electrons, and dxy + dx²−y² − (dxz + dyz)/2 − dz² is −0.06, with z along the axis of Vzz. These counts move charge from anions to cations, so they compare only between sites with like neighbours, and to about 0.03 electron. A positive imbalance makes Vzz more positive, but uneven p orbitals, which aren't counted, often outweigh it.", "The gradient at Ir1 and Ir2 is less sure than the known error says.", "At Si1 and Si2, a coarser mesh of k-points may change the gradient by up to a quarter, or by 0.04 × 10²¹ V/m² where it is small.", "The gradients are those of the magnetic state, whose order, uneven filling of the orbitals or slight distortion can give a site a gradient or an asymmetry that the structure's symmetry forbids. Where it makes a site's atoms differ, the largest is given. Vzz runs from +9.9 to +10.5 at Ir2. An NQR line leaves out the hyperfine field of that order, which would split it.", "The remaining notes are on the crystal's structure and ground state.", "In its magnetic order, a distortion shifts atoms by up to 0.01 Å, which is averaged out in the structure that is given."]}, "run_times": {"this_property": ["r²SCAN single point with electric field gradients (22 atoms, 576 k-points, spin-polarised): 2.0 min on 16 vCPUs (Intel Xeon).", "r²SCAN single point with electric field gradients on a coarser k-mesh as a check (22 atoms, 256 k-points, spin-polarised): 1.8 min on 16 vCPUs (Intel Xeon).", "r²SCAN single point (22 atoms, 384 k-points, spin-polarised): 2.5 min on 16 vCPUs (Intel Xeon).", "Together these used 1.7 vCPU-hours."]}}